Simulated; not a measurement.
{"formula": "V4AuGaC2", "space_group": "P-6m2", "property": "electron–phonon coupling and superconductivity", "method": {"name": "Harmonic phonons and their coupling to the electrons by linear response in r²SCAN, without spin–orbit coupling, and then the isotropic Eliashberg equations, with an assumed μ* of 0.13, the conventional value (arXiv:cond-mat/9604124), which we take at the phonons' root mean square energy", "program": "dft", "known_error": "In our tests on 39 superconductors it gave 0.3 to 5.5 times the measured transition temperature, and typically 1.3 times, on 20 its λ was typically 1.5 times the value inferred from experiment, and a few metals that hardly superconduct, or don't, got transitions of up to 12 K."}, "notes": ["The mesh of phonons stands for a supercell 12 Å wide. The electrons' smearing of 0.4 eV, with which the phonons were calculated, can hide a weak charge-density wave. For the sums over the Fermi surface, the phonons and their coupling were interpolated onto a much denser mesh.", "With an eighth of the points on the mesh for the Fermi surface, λ comes out within 1%. The full mesh's density of states is within 3% of the converged one. The phonons' own mesh wasn't refined. At q = (0, 0, 0.5) and q = (0.5, 0, 0.5) in the reciprocal axes of the cell that is given, where a distortion would double the primitive cell, the phonons are merely interpolated, so an instability there could be missed.", "Spin–orbit coupling is left out, which may matter with Au.", "A transition temperature of zero means that none was found down to 0.1 K."], "structure": {"cell": {"a": 2.928, "c": 13.006}, "sites": [["V", "2g", 0, 0, 0.3385], ["V", "2h", "1/3", "2/3", 0.1724], ["Au", "1a", 0, 0, 0], ["Ga", "1d", "1/3", "2/3", 0.5], ["C", "2i", "2/3", "1/3", 0.2542]], "relaxed_in": "r²SCAN", "starting_structure": "a calculated one from the Open Quantum Materials Database"}, "values": {"electron_phonon_coupling_lambda": 0.26, "lambda_by_the_element_that_moves": {"V": 0.16, "Au": 0.04, "Ga": 0.03, "C": 0.03}, "three_lowest_branches_share_of_lambda_percent": 14, "most_strongly_coupled_share_of_the_zone_that_gives_half_of_lambda_percent": 45, "superconducting_temperature_K": 0.0, "superconducting_temperature_at_other_mu_star_K": {"0.10": 0, "0.16": 0}, "superconducting_temperature_anisotropic_K": 0.0, "sommerfeld_coefficient_with_phonon_enhancement_mJ_per_K2_per_mol_of_formula_units": 11, "states_of_both_spins_at_fermi_level_per_eV_per_atom": 0.45, "plasma_energy_eV": 3.3, "root_mean_square_fermi_speed_1e6_m_per_s": 0.34, "coupling_weighted_logarithmic_mean_phonon_energy_meV": 28, "coupling_weighted_root_mean_square_phonon_energy_meV": 39, "lambda_times_mean_square_phonon_energy_meV2": 400, "phonon_energy_below_which_half_of_lambda_lies_meV": 31, "highest_phonon_energy_meV": 89}, "ground_state": {"method": "r²SCAN", "program": "dft", "energy_above_hull_meV_per_atom": 1, "magnetic_order": "none"}, "run_times": {"this_property": ["r²SCAN single point, 2 runs (8 atoms): 7 s (128 k-points) and 24 s (1,156 k-points) on 4 vCPUs (Intel Xeon).", "r²SCAN relaxation (8 atoms, 507 k-points, 3 steps): 22 s on 4 vCPUs (Intel Xeon).", "r²SCAN DFPT electron–phonon coupling with its ground state, Boltzmann resistivity and Eliashberg equations (8 atoms, 432 k-points, 16-point q-mesh, 8,192-point fine k- and q-mesh): 11 min on 60 vCPUs (Intel Xeon).", "Together these used 11 vCPU-hours."]}}